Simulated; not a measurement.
{"defect": "a vacancy of O", "passivant": "F", "place": "2.1 Å into the amorphous InGaZnO₄ from interface 2, amorphous InGaZnO₄ over amorphous SiO₂", "stack": "amorphous SiO₂ on amorphous InGaZnO₄ (model 2)", "series": ["the passivants of one O vacancy (at O68, a vacancy of O) in a stack of amorphous SiO₂ on amorphous InGaZnO₄ (model 2), by the passivant", "F at the O vacancy of amorphous InGaZnO₄ in a stack of amorphous SiO₂ on amorphous InGaZnO₄ (model 2), by its depth at interface 2, amorphous InGaZnO₄ over amorphous SiO₂"], "model": "The clean cell has 245 atoms and is 11.0 × 11.0 Å in the plane. It repeats 14 Å of amorphous InGaZnO₄ and 13 Å of amorphous SiO₂, with no vacuum. The periodic stack has 14 Å of amorphous InGaZnO₄ and 13 Å of amorphous SiO₂, with two abrupt interfaces and no hydrogen. Both glasses were melted and quenched together, with walls to keep their cations from mixing, on the learned potential NEP89, and then annealed on the learned potential PET-MAD, while a restraint kept the layers from polarising along the normal. This one was chosen from 8 that r²SCAN relaxed, by their energies, gaps, built-in fields and odd coordinations. r²SCAN aged it by keeping whichever of 280 local disturbances lowered it, and relaxed its atoms and its period at a fixed area. It is one model of many possible local structures.", "method": "Plane-wave PAW DFT in our DFT code, with waves that fade out about a cutoff of 510 eV and end at 561, the one k-point (¼, ¼, ¼) and 0.01 eV of Gaussian smearing. The meta-GGA r²SCAN and the screened hybrid HSE06 each relaxed all the atoms, at a fixed lattice. The learned potential PET-MAD, which knows no charge, relaxed 48 starts of the bare defect and 46 with the passivant, and proposed their forms. Rough neutral single points, and then the relaxed states' orbitals, suggested which charges could be stable with the Fermi level between about -0.7 and 4.2 eV on HSE06's scale below. No charge past ±4 was tried, nor past ±2 in a cell that differs from the clean one only by an O atom or an added H. r²SCAN relaxed the likeliest forms, and any that were built by rule, with the charge +2, +1 or 0 when bare and +1 or 0 with the passivant. In each charge that the bare defect or the passivated one held, it also relaxed any new form among the lowest two that another learned potential found from those forms and 32 or more distortions. For the bare and the passivated defect that search had two rounds, whose starts and forms are counted together, repeats included. The second had more and other distortions, and handed up to twice as many forms to r²SCAN. HSE06 relaxed the lowest of them, and further starts. Each charge's lowest state was then solved again with a free spin and a search for lower electronic states. A charge counts only if it stays at the defect, and its periodic images are removed by this study's own solution of Komsa and Pasquarello's model for layered dielectrics. The single points are only of the charges that HSE06 holds. So small a cell can't show a shallow level. A layer's band edges are calculated apart, in the same functional on a k-mesh, and lined up by the potential at its inner atoms. They are the bulk material's, and lack a thin layer's confinement, though a monolayer's are those of the lone sheet. A crystal's have r²SCAN's shift from spin–orbit coupling, which nothing else has, and a glass's lie in the tails of its bands. No energy has vibrations or temperature.", "known_errors": "Against 10 measured activation energies of H₂'s reaction with dangling bonds and of the H's loss, with zero-point terms, HSE06 was 0.35 eV off on average (16% of their size). That missed our marks, but beat predicting no change between like cases. The others' mean misses were: HISS 0.36 eV (17%), r²SCAN 0.39 eV (18%). At the Si and Ge of a channel, its barriers counted from H₂ in the gas were on average 0.33 eV too low (21%), and its energies to free an H atom 0.48 eV too high (18%). Some of the measured barriers count from H₂ dissolved in the oxide, which could move that first error by 0.1 eV (6%) either way. Those are all in Si, SiGe, SiC or SiO₂, and no other material's, passivant's or step's energy was checked. r²SCAN's anharmonic X–H stretches were on average 2.6% from 12 measured ones, some of them on free surfaces. That failed our check, as it did no better between like cases than predicting no change. Against 10 measured levels of dangling bonds at Si and SiC under SiO₂, HSE06 was 0.58 eV off on average (28% of the gap). That failed our check, as it did no better between like cases than predicting no change. On Si its +1/0 levels were on average 0.31 eV too low (28%), and its 0/−1 levels 0.13 eV too high (12%). On SiC those of a C adatom over a second-layer C, which may not be the measured centre, were 2.01 eV too high (62%). Against 46 measured levels of main-group defects in bulk crystals, placed in the middle of such stacks' channels, HSE06 gave a value for 43, and was 0.13 eV off on average (7% of the gap). That missed our marks, but beat predicting no change between like cases. Against 24 measured levels of transition metals placed likewise, HSE06 was 0.18 eV off on average (13% of the gap). That passed our check. Against 9 measured levels in insulators, which are less surely assigned, HSE06 gave a value for 7, and was 0.54 eV off on average (8% of the insulator's calculated gap), mostly too low. That missed our marks, but beat predicting no change between like cases. Against 36 measured valence offsets at insulators, HSE06 was 0.73 eV off on average (36% of their size), mostly too low. That missed our marks, but beat predicting no change between like cases. HSE06's isotropic hyperfine couplings were a median of 22% from 9 measured ones. That missed our marks, but beat predicting no change between like cases. This stack's HSE06 barrier for holes from amorphous InGaZnO₄ into amorphous SiO₂, as a mean over its interfaces, is 0.48 eV (30%) under one laboratory's measurement. A 4×4 k-mesh moved r²SCAN's formation energies of seven defects by up to 0.03 eV (about 1%) in a stack on Si that is 12 Å wide, and a Si vacancy's by 0.18 eV (about 5%) in one of 11 Å. The search for forms had one round unless the method says two, and it can miss a lower one, above all in a glass. After one round, a harder search put some charge over 0.1 eV lower in r²SCAN in 18 of 70 random defects, by 0.55 eV on average (19% of those formation energies) and up to 1.3. After two, a third round did so in 8 of 50 others, by 0.47 eV on average (23% of those formation energies) and up to 1.0. A state with fewer than two unpaired electrons had our DFT code's light search for lower electronic states, and its standard one lowered none of 180 such states. In 139 defects, VASP's r²SCAN levels on the same structures differed by 0.02 eV on average (0.8% of the first layer's HSE06 gap). In 73 cases drawn at random, a wider search from another seed found a passivated form over 0.1 eV lower in r²SCAN for 21, by up to 3.44 eV (74% of its binding energy). In 69 cases, VASP's r²SCAN binding energy on the same structures differed by 0.03 eV on average (0.5%).", "notes": ["The lone interstitial: In HSE06's charge −1 it brings the new bonds In23–F246, In24–O212, In29–O98, In30–F246 and Zn59–O77. Charge +2 and +1 is lower in part of the gap, with holes in a new bond between two of the stack's anions beside the F. At the valence edge only the ion is used, since such a glass can trap holes in that way by itself.", "Bare: No vacancy was annealed. An ionic glass can close up around an ionised one, so charge +2 may reach lower forms, which would raise its levels. In two bulk cells of amorphous IGZO, anneals gained 0.5 to 0.9 eV, though much of that may have been the glass's own ageing.", "Bare: A level within about 1 eV of an edge of amorphous InGaZnO₄ may be that of a carrier which the glass traps by itself, beside the defect.", "Bare: At a level outside the gap of amorphous InGaZnO₄, one of the two charges would in time give its carrier to those bands. It stays at the defect here, since this thin cell's gap is wider or its own atoms hold it.", "With the passivant: Other charges were tried only in r²SCAN, which gave none that HSE06 took up. This cell can't show a shallow level.", "The interstitial F that some binding energies count from isn't at the named place in every charge. In HSE06 its charge −1 lies 4.6 Å into the amorphous InGaZnO₄.", "Bare: In a separate study, in a cell of twice the area, charge +1 didn't stay at the defect or gave no result, so it may be bound only by the small cell.", "Bare: In HSE06's charge +2 the atoms that have moved or rebonded reach nearly or right across the cell, so that form may need its own periodic images. "], "conventions": "Edges, levels and orbitals count from each functional's own valence edge of amorphous InGaZnO₄, where that layer comes nearest to the bare defect, though a lone interstitial inside that layer counts from the edge at its own place. A built-in field makes that edge vary with depth, which moves any energy that changes the charge. A binding energy is what it takes to remove the passivant, and a reaction energy is negative where passivation gives energy off. An energy at an edge or at mid-gap has the Fermi level there in amorphous InGaZnO₄, and each defect in its lowest held charge. Atoms keep their numbers in the clean stack, added ones follow those, and z runs across the layers. Each near atom is at its periodic image nearest the defect, so a bond may cross the cell's edge. An IAO charge is an atom's charge in our DFT code's intrinsic atomic orbitals.", "band_edges_eV": {"HSE06": {"amorphous InGaZnO₄": {"valence": 0.0, "conduction": 2.62}, "amorphous SiO₂": {"valence": -0.74, "conduction": 6.73}}, "HISS": {"amorphous InGaZnO₄": {"valence": 0.0, "conduction": 3.55}, "amorphous SiO₂": {"valence": -0.88, "conduction": 7.66}}, "TASK": {"amorphous InGaZnO₄": {"valence": 0.0, "conduction": 2.47}, "amorphous SiO₂": {"valence": -0.94, "conduction": 7.56}}, "r²SCAN": {"amorphous InGaZnO₄": {"valence": 0.0, "conduction": 1.51}, "amorphous SiO₂": {"valence": -0.71, "conduction": 5.65}}}, "binding_energy_eV": {"against a free F atom": {"with both in charge +1": {"HSE06": 6.08, "HISS": 6.63}, "at the valence edge": {"HSE06": 1.86, "HISS": 1.5, "r²SCAN": 3.1}, "at mid-gap": {"HSE06": 3.17, "HISS": 3.28, "r²SCAN": 3.85}, "at the conduction edge": {"HSE06": 4.48, "HISS": 5.06, "r²SCAN": 4.61}}, "against interstitial F, as found at one place 7.0 Å into the amorphous InGaZnO₄": {"at the valence edge, with that as the fluoride ion": {"HSE06": 1.1, "r²SCAN": 1.11}, "at mid-gap, with that as the fluoride ion": {"HSE06": 1.1, "r²SCAN": 1.11}, "at the conduction edge, with that as the fluoride ion": {"HSE06": 1.1, "r²SCAN": 1.11}}}, "reaction_energy_at_mid-gap_eV": {"exchanging atoms with F₂ molecules": {"HSE06": -2.39, "HISS": -2.63, "r²SCAN": -3.0}, "from HF, giving off 1/2 H₂": {"HSE06": 0.51, "HISS": 0.41, "r²SCAN": -0.18}}, "effect on the gap of amorphous InGaZnO₄": {"bare, it has the charge +2 across the gap, as a fixed charge or an ionised donor; with the passivant, it has the charge +1 across the gap, as a fixed charge or an ionised donor": ["HSE06", "HISS", "r²SCAN"]}, "lowest_held_charges_as_the_Fermi_level_rises_through_that_gap": {"bare": {"HSE06": ["+2"], "HISS": ["+2"], "TASK": ["+2"], "r²SCAN": ["+2"]}, "passivated": {"HSE06": ["+1"], "HISS": ["+1"], "r²SCAN": ["+1"]}}, "charge_transition_levels_eV": {"bare": {"+2/+1, which are never the lowest together in HSE06": {"HSE06": 4.22, "HISS": 5.13, "TASK": 3.75}, "+2/0": {"HSE06": 3.41, "HISS": 4.12, "TASK": 2.71, "r²SCAN": 2.45}, "+1/0, which are never the lowest together in HSE06": {"HSE06": 2.6, "HISS": 3.11, "TASK": 1.66}}, "passivated": "No deep level was found."}, "agreement_of_the_functionals": {"spread_of_the_binding_energy_at_mid-gap": "0.68 eV, or 21% of HSE06's binding energy", "all_give_the_reaction_with_the_elements_one_sign": true, "all_give_one_effect_on_the_gap": true}, "bare_at_mid-gap_in_HSE06": [{"charge": "+2", "net_spin_moment_mu_B": 0, "atoms": [{"atom": "Ga2", "bonds_angstrom": {"O73": 1.863, "O227": 1.88, "O84": 1.887, "O225": 1.911}, "bond_angles_degrees": [97.5, 100.7, 102.8, 106.5, 112.4, 136.1], "iao_charge": 1.08, "iao_charge_in_the_clean_stack": 1.02}, {"atom": "Zn53", "bonds_angstrom": {"O227": 1.955, "O92": 1.982, "O135": 1.998, "O139": 2.023}, "bond_angles_degrees": [92.4, 93.2, 110.4, 111.7, 117.0, 125.9], "iao_charge": 1.51, "iao_charge_in_the_clean_stack": 1.53}, {"atom": "In31", "bonds_angstrom": {"O100": 2.016, "O227": 2.14, "O217": 2.151, "O101": 2.161, "O124": 2.203, "O198": 2.47}, "iao_charge": 1.26, "iao_charge_in_the_clean_stack": 1.27}, {"atom": "In39", "bonds_angstrom": {"O70": 2.055, "O231": 2.102, "O236": 2.145, "O84": 2.175, "O101": 2.211}, "iao_charge": 1.25, "iao_charge_in_the_clean_stack": 1.23}, {"atom": "O231", "bonds_angstrom": {"Ga10": 1.897, "In39": 2.102, "In21": 2.118}, "bond_angles_degrees": [99.6, 125.0, 134.9], "iao_charge": -0.83, "iao_charge_in_the_clean_stack": -0.78}, {"atom": "Ga14", "bonds_angstrom": {"O135": 1.929, "O73": 1.931, "O187": 1.944, "O239": 1.974, "O81": 2.022}, "iao_charge": 1.06, "iao_charge_in_the_clean_stack": 1.03}, {"atom": "O129", "bonds_angstrom": {"Ga18": 1.818, "Ga16": 2.138, "In21": 2.387}, "bond_angles_degrees": [96.7, 108.7, 119.0], "iao_charge": -0.86, "iao_charge_in_the_clean_stack": -0.81}, {"atom": "In22", "bonds_angstrom": {"O206": 2.006, "O209": 2.124, "O81": 2.184, "O83": 2.215, "O92": 2.401}, "iao_charge": 1.29, "iao_charge_in_the_clean_stack": 1.26}], "distances_across_the_defect_angstrom": {"Ga2–Zn53": 3.09, "Ga2–In39": 3.35, "Zn53–In31": 3.41, "In31–In39": 3.56, "Ga2–In31": 3.6, "Zn53–In39": 4.54}, "new_bonds_angstrom": {"Ga2–O227": 1.88, "Ga14–O73": 1.93, "In21–O129": 2.39, "In31–O227": 2.14, "In35–O69": 2.22, "Zn53–O92": 1.98, "Zn53–O139": 2.02, "Zn59–O89": 2.17, "Zn59–O131": 2.06}, "broken_bonds_angstrom": {"Ga2–O231": 2.89, "Ga14–O129": 3.18, "In22–O227": 3.41, "In35–O227": 3.47, "In38–O84": 3.28, "Zn53–O73": 3.49, "Zn54–O209": 2.44, "Zn59–O86": 2.83, "Zn59–O109": 3.24}, "largest_move_of_a_host_atom_angstrom": {"within 5 Å": 1.38, "beyond": 0.88}, "included_correction_for_periodic_images_eV": 0.14}], "passivated_in_HSE06": [{"charge": "+1", "net_spin_moment_mu_B": 0, "atoms": [{"atom": "F246", "bonds_angstrom": {"In31": 2.251, "In39": 2.366}, "bond_angles_degrees": [102.0], "iao_charge": -0.6}, {"atom": "Zn55", "bonds_angstrom": {"O215": 1.864, "O230": 1.986, "O179": 2.012, "O80": 2.231}, "bond_angles_degrees": [84.6, 94.9, 107.2, 112.9, 122.4, 134.0], "iao_charge": 1.53, "iao_charge_in_the_clean_stack": 1.53}, {"atom": "O133", "bonds_angstrom": {"Ga3": 1.888, "Ga2": 1.944, "Ga10": 2.078, "Zn51": 2.272}, "bond_angles_degrees": [92.9, 93.7, 95.2, 106.8, 127.4, 132.0], "iao_charge": -0.86, "iao_charge_in_the_clean_stack": -0.96}], "new_bonds_angstrom": {"Ga2–O133": 1.94, "In31–F246": 2.25, "In39–F246": 2.37, "Zn55–O80": 2.23}, "broken_bonds_angstrom": {"Zn55–O133": 2.66}, "largest_move_of_a_host_atom_angstrom": {"within 5 Å": 0.63, "beyond": 0.38}, "included_correction_for_periodic_images_eV": 0.0, "near_atoms_angstrom": {"F246": [0.0, 0.0, 0.0], "Zn53": [1.56, 1.42, 0.68], "In31": [-0.85, 0.34, -2.06], "In39": [-1.24, -1.88, 0.74], "Ga2": [-0.81, 0.79, 2.4], "Zn43": [1.6, -1.74, -1.27], "O101": [-1.85, -1.41, -1.38], "O227": [0.7, 2.59, -0.49], "O84": [0.01, -1.17, 2.5], "O124": [1.06, -0.38, -2.6], "O236": [0.39, -2.85, -0.09], "O231": [-2.34, -0.27, 1.65], "O217": [-2.36, 1.51, -1.2], "O73": [0.93, 1.39, 2.58], "O139": [2.86, -1.21, 0.17], "In26": [1.95, -1.69, 1.96], "O225": [-1.63, 2.36, 1.5], "O133": [-2.04, 1.25, 3.83], "Ga10": [-3.36, -0.28, 3.36], "Zn51": [-2.15, 3.42, 3.19], "Ga3": [-1.38, 0.43, 5.4], "O80": [-1.23, 2.15, 6.3], "O179": [-3.91, 3.63, 4.18], "Zn55": [-3.37, 2.51, 5.77], "O230": [-4.87, 1.34, 5.22], "O215": [-3.74, 3.51, 7.3]}}], "higher_forms_with_the_passivant": {"charge +1": {"r²SCAN": [{"eV_higher": 0.21, "net_spin_moment_mu_B": 0, "new_bonds_angstrom": {"Ga2–F246": 2.11, "In31–F246": 2.31, "In39–F246": 2.35, "Zn53–O92": 2.1, "Zn53–O139": 2.14}, "broken_bonds_angstrom": {"In37–O139": 2.83, "Zn53–O73": 3.24}}]}}, "charges_tried_and_not_held_with_the_passivant": {"r²SCAN": {"0": "an electron lay in the stack's own empty states, wholly or in part"}}, "run_times": ["r²SCAN relaxation in our DFT code, 52 runs (244 to 246 atoms): 64 to 1,120 s each on 16 vCPUs (AMD EPYC, Intel Xeon).", "search of the defect's forms with the learned potential PET-MAD, 6 runs (244 to 246 atoms): 161 to 716 s each on 16 vCPUs (AMD EPYC, Intel Xeon).", "r²SCAN single point with a search for lower states in our DFT code, 9 runs (244 to 246 atoms): 119 to 675 s each on 16 vCPUs (AMD EPYC, Intel Xeon).", "r²SCAN rough single points on the proposed forms in our DFT code, 16 runs (244 to 246 atoms): 50 to 200 s each on 16 vCPUs (AMD EPYC, AMD EPYC 9755, Intel Xeon, Intel Xeon 6975P-C).", "relaxations with a learned potential, and not DFT, 11 runs (244 to 246 atoms): 8 to 19 s each on one shared H100.", "HSE06 relaxation in our DFT code, 2 runs (245 atoms): 499 to 1,023 s each on 16 vCPUs (AMD EPYC, Intel Xeon).", "HSE06 single point with a search for lower states in our DFT code, 6 runs (244 to 246 atoms): 33 to 57 s each on one H200.", "HSE06 relaxation in our DFT code, 8 runs (244 to 246 atoms): 18 to 57 s each on one H200.", "HISS single point with a search for lower states in our DFT code, 4 runs (244 to 245 atoms): 60 to 76 s each on one H200.", "TASK single point with a search for lower states in our DFT code, 4 runs (244 to 245 atoms): 170 to 362 s each on 16 vCPUs (AMD EPYC).", "r²SCAN relaxation in our DFT code, 2 runs (245 atoms): 12 to 20 s each on one H100.", "r²SCAN single point with a search for lower states in our DFT code (245 atoms): 19 s on one H100.", "HSE06 single point with a search for lower states in our DFT code (245 atoms): 1,783 s on 32 vCPUs (Intel Xeon).", "HISS single point with a search for lower states in our DFT code (245 atoms): 64 s on one H100.", "HSE06 relaxation in our DFT code, 2 runs (246 atoms): 22 to 42 s each on one H100.", "HSE06 single point with a search for lower states in our DFT code (246 atoms): 39 s on one H100."]}